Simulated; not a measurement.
{"formula": "Cr2NiRh5", "space_group": "I4/mmm", "property": "magnetic moments under pressure", "method": {"name": "r²SCAN, from cells of slightly less and more volume with the shape and atoms relaxed, at 0 K", "program": "dft", "known_error": "In our tests of r²SCAN on three strongly magnetic metals, the net moment's fall with pressure was within 12% of the measured one in two of them, but three times too small in YFe₂, and in 29 crystals whose d ln m/d ln V was 1 or more, another meta-GGA found no magnetic order in half, and typically differed by a factor of two in the rest."}, "notes": ["The remaining notes are on the crystal's structure and ground state.", "r²SCAN puts the magnetic metals Cr, Fe and Co too low in energy beside many of their compounds, so one that has been made can seem unstable, most of all where that element is among its competing phases.", "r²SCAN can give a metal moments that are too large, or that the real one lacks, and can choose the wrong order."], "caution": "The crystal's structure or ground state is in some doubt; see the notes after the results.", "values": {"log_moment_slope_with_log_volume": 2.18, "hydrostatic_bulk_modulus_GPa": 209}, "structure": {"cell": {"a": 5.342, "c": 7.436}, "sites": [["Cr", "4c", 0, 0.5, 0], ["Ni", "2a", 0, 0, 0], ["Rh", "2b", 0, 0, 0.5], ["Rh", "8f", 0.25, 0.25, 0.25]], "relaxed_in": "r²SCAN", "starting_structure": "a calculated one from the Alexandria database"}, "ground_state": {"method": "r²SCAN", "program": "dft", "energy_above_hull_meV_per_atom": 31, "magnetic_order": "ferrimagnetic", "kind_of_order_is_decided_in_this_method": false}, "notes_on_the_results": {"notes": ["With 2% less and more volume (steps of 0.02 in ln V), and the shape and atoms relaxed, in the same magnetic order, the pressure changes by +4.39 and −3.98 GPa, which is a bulk modulus of 209 GPa. Each 1% of volume changes a by 0.32% and c by 0.37%.", "The integral of the spin density's size, which is 1.17 μB per atom, changes by −4.41% when squeezed and by +4.30% when stretched, so d ln m/d ln V is 2.18. The net moment changes by −0.036 and +0.010 μB per formula unit.", "The remaining notes are on the crystal's structure and ground state.", "The magnetic order is undecided, since the lowest states are too close to rank with confidence."]}, "run_times": {"this_property": ["r²SCAN relaxation in a fixed cell, 5 runs (8 atoms, 10×10×10 k-mesh, spin-polarised, 1 step): 9 to 14 s each on 16 vCPUs, summing to 58 s."]}}